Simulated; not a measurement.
{"subject": "Diffusion of one Hf adatom on Zn(0001)", "series": ["Adatoms on Zn(0001), in which the adatom changes", "Hf adatoms on metals' close-packed faces, in which the substrate's metal changes"], "substrate": "The cell has Zn₆₄ and one adatom, in 10.38 × 10.38 Å at 60°, and is 22.8 Å high. It was cut from the hcp crystal (a = 2.594 Å in r²SCAN+rVV10, and r²SCAN+rVV10's c/a of 1.881), with close-packed rows along x, and its lowest 32 atoms are held. The clean slab was relaxed in each semilocal method, also from one random shake, which found nothing lower by over 0.02 eV. No other reconstruction was tried, whatever the real face does.", "method": {"r²SCAN+rVV10": "Plane-wave PAW in the DFT code, with a cutoff of 450 eV (the middle of a smooth one), 3 × 3 k-points centred on Γ, Gaussian smearing of 0.15 eV extrapolated to zero, and a dipole correction. Spin is collinear, with a free moment. Each site and saddle is converged to 0.03 eV/Å on DFT's own forces, and each saddle's DFT curvature along its path is negative or nearly zero, unless a doubt says otherwise. Forces had an SCF tolerance of 1e-6 eV an atom, which is looser than the default. Each energy had the default, and the program's search for lower electronic states.", "PBEsol": "Converged in the same way at its own lattice constant (+0.1%), with a cutoff of 420 eV. Its points began at r²SCAN+rVV10's, and it had no search of its own for other sites or paths.", "RPBE": "Converged in the same way at its own lattice constant (+3.2%), with a cutoff of 420 eV. Its points began at r²SCAN+rVV10's, and it had no search of its own for other sites or paths.", "search": "The learned potential PET-MAD-S v1.6.0, corrected to this case's 13 r²SCAN+rVV10 points, proposed the structures. From 6 unlike places it found 1 site and traced 1 path between sites. Exchange with the surface's atoms isn't covered. Every energy here is DFT's, but which sites a saddle joins, and the stability of each point in other directions, rest on that corrected potential.", "left_out": "The energies have no zero-point or thermal part, and no spin–orbit coupling. The cell is neutral, and the surface has no defects but those named."}, "known_errors": ["Against 87 measured barriers on flat faces, mostly of metals, r²SCAN+rVV10's median error is 26% (0.08 eV), more often too high than too low, which misses our mark of 20%. Between cases that share an adatom or a substrate and differ by over 0.1 eV, it has the right order in 169 of 186 pairs, with a mean error of 47% of the mean difference. The measurements have errors too, and those of different laboratories sometimes differ severalfold. On the 67 that all three have, the median errors are 25% in r²SCAN+rVV10, 26% in PBEsol and 19% in RPBE.", "Against 26 measured adsorption energies of metal atoms, nearly all on metals, r²SCAN+rVV10's median error is 26% (0.53 eV; always guessing the measured median gives 15%), and it binds too strongly in 21. That misses our mark of 10%.", "A harder search from other starts, begun on another potential, was made for 24 random cases of this sort. It changed none of 31 barriers by over 0.03 eV, and 2 more had a value in only one of the searches. Rearranged structures are only met by chance, and it met one over 0.1 eV below the usual search's lowest in 1 of those cases. In one its lowest site was 1.6 eV (20%) higher.", "In 15 random cases on flat metals, two more layers with a finer k-mesh and more vacuum changed barriers by a mean of 0.01 eV (2% of their mean size) and at most 0.03 eV, and adsorption energies by a mean of 0.04 eV (1% or less of their mean size) and at most 0.14 eV. In 1 case the larger cell gave no barrier. In one more the two cells' lowest sites were unlike structures, 2.8 eV apart.", "In 11 random cases on flat metals, a wider cell changed barriers by a mean of 0.01 eV (3% of their mean size) and at most 0.07 eV, and adsorption energies by a mean of 0.04 eV (1% of their mean size) and at most 0.11 eV. In one more the two cells' lowest sites were unlike structures, 1.1 eV apart."], "meanings": "An adsorption energy is from the clean slab and the free atom, and is negative where the atom binds. A barrier for hopping is the highest saddle on the lowest route that was found from the adatom's lowest site to a copy of it, less that site's energy. A structure counts as rearranged, and not as a site, if an atom of the slab has left its place, or if the adatom lies over 2 Å below where it would touch the slab from above (by covalent radii).", "energies_eV": {"barrier for hopping, in the easiest direction": {"r²SCAN+rVV10": 0.846, "PBEsol": 0.821, "RPBE": 0.88}, "adsorption energy": {"r²SCAN+rVV10": -3.7, "PBEsol": -4.152, "RPBE": -3.288}}, "agreement_between_methods": ["The barrier for hopping spans 0.059 eV among these 3 methods, or 7% of their mean size.", "The adsorption energy spans 0.864 eV among these 3 methods, or 23% of their mean size.", "They agree on the sign of each energy that more than one of them gives."], "rates_per_second": {"about": "At 25, 100, 250 and 400 °C, for crossing one copy of that saddle from the site that its barrier counts from, by transition-state theory with no tunnelling or recrossing. Every method takes r²SCAN+rVV10's prefactors, which treat the adatom alone, on a held slab, as a quantum harmonic oscillator. The prefactors haven't been checked against measurements, and an error of 0.1 eV in a barrier changes a rate 49-fold at 25 °C and 5.6-fold at 400 °C.", "hopping, in the easiest direction": {"prefactor": "3.9e12, 3.9e12, 3.9e12, 3.8e12 (from vibrations of 2.8, 2.8 and 4.1 THz at the site, and 2.4 and 3.5 THz across the saddle)", "r²SCAN+rVV10": "1.9e-2, 1.5e1, 2.7e4, 1.8e6", "PBEsol": "5.2e-2, 3.2e1, 4.7e4, 2.7e6", "RPBE": "5.2e-3, 5.0e0, 1.3e4, 9.9e5", "fastest_over_slowest": "9.9, 6.3, 3.7, 2.8"}}, "routes_in_r²SCAN+rVV10": {"barrier for hopping, in the easiest direction": "Routes of this height span the whole plane. On the corrected potential one of them has 1 move, of 2.6 Å, and advances by (2.6, 0.0) Å."}, "sites_and_saddles_in_r²SCAN+rVV10": {"lowest site": {"nearest_neighbours_A": "1 Zn at 2.51, 4 Zn at 2.84, 2 Zn at 2.85", "height_over_the_clean_slab's_outermost_atom_A": 1.78, "most_displaced_atom_of_the_slab": "Zn, by 0.73 Å", "adatom's_Bader_charge_e": 1.02, "adatom's_Hirshfeld_moment_muB": 0.0, "change_in_the_work_function_eV": -0.65, "atoms_around_the_adatom_A": "Hf 0.00 0.00 0.00; Zn 0.00 0.01 -2.51; Zn 1.28 2.22 -1.23; Zn 2.56 0.00 -1.24; Zn -2.56 0.00 -1.25; Zn -1.28 -2.21 -1.25; Zn -1.27 2.22 -1.25; Zn 1.28 -2.21 -1.26"}, "saddle of the hop": {"energy_over_the_lowest_site_eV": 0.846, "place": "a bridge", "nearest_neighbours_A": "2 Zn at 2.66, 1 Zn at 2.73, 1 Zn at 2.74", "height_over_the_clean_slab's_outermost_atom_A": 2.07, "most_displaced_atom_of_the_slab": "Zn, by 0.62 Å", "adatom's_Bader_charge_e": 0.72, "adatom's_Hirshfeld_moment_muB": 1.14, "cell's_moment_muB": 1.3, "change_in_the_work_function_eV": -0.31, "adatom's_rough_share_of_the_motion_along_the_path": 0.65, "atoms_around_the_adatom_A": "Hf 0.00 0.00 0.00; Zn 1.32 0.08 -2.30; Zn -1.32 0.08 -2.30; Zn 0.00 -2.25 -1.55; Zn 0.00 2.33 -1.44; Zn 2.58 -2.19 -1.98; Zn -2.58 -2.19 -1.99; Zn -2.58 2.31 -1.97; Zn 2.58 2.31 -1.97"}}, "clean_surface": {"work_function_eV": {"r²SCAN+rVV10": 3.97, "PBEsol": 3.94, "RPBE": 3.68}, "top_layer's_d_band_centre_from_the_Fermi_level_eV": {"r²SCAN+rVV10": {"Zn": -7.55}}}, "free_atom": {"moment_muB": {"r²SCAN+rVV10": 2.0, "PBEsol": 2.0, "RPBE": 2.0}}, "run_times": ["r²SCAN+rVV10 relaxation of a bulk metal in the DFT code (2 atoms): 10 s on 8 vCPUs (AMD EPYC).", "r²SCAN+rVV10 relaxation of a clean slab (64 atoms): 138 s on 16 vCPUs (AMD EPYC).", "search for sites and paths on the learned potential PET-MAD-S v1.6.0 (65 atoms): 152 s on 8 vCPUs (AMD EPYC).", "r²SCAN+rVV10 single points that steer the search in the DFT code, 6 runs (65 atoms): 11 to 15 s each on one H100.", "search for sites and paths on the learned potential PET-MAD-S v1.6.0, corrected to the DFT points so far, 3 runs (65 atoms): 140 to 188 s each on 8 vCPUs (AMD EPYC, Intel Xeon).", "r²SCAN+rVV10 points that settle a minimum, and its search for lower states, in the DFT code (65 atoms): 37 s on one H100.", "r²SCAN+rVV10 points that settle a saddle, and its search for lower states, in the DFT code (65 atoms): 49 s on one H100.", "r²SCAN+rVV10 single point of a clean slab, with the search for lower states, in the DFT code (64 atoms): 156 s on 16 vCPUs (AMD EPYC).", "r²SCAN+rVV10 states of a free atom in the DFT code (1 atoms): 61 s on 8 vCPUs (AMD EPYC).", "r²SCAN+rVV10 single points for the adatom's vibrations in the DFT code, 2 runs (65 atoms): 19 to 33 s each on one H100.", "PBEsol relaxation of a bulk metal in the DFT code (2 atoms): 8 s on 8 vCPUs (AMD EPYC).", "PBEsol relaxation of a clean slab, 2 runs (64 atoms): 14 to 156 s each on 16 vCPUs (AMD EPYC).", "PBEsol single point of a clean slab, with the search for lower states, in the DFT code (64 atoms): 84 s on 16 vCPUs (AMD EPYC).", "PBEsol states of a free atom in the DFT code (1 atoms): 22 s on 8 vCPUs (AMD EPYC).", "PBEsol points that settle a minimum, and its search for lower states, in the DFT code (65 atoms): 46 s on one H100.", "PBEsol points that settle a saddle, and its search for lower states, in the DFT code (65 atoms): 50 s on one H100.", "RPBE relaxation of a bulk metal in the DFT code (2 atoms): 8 s on 8 vCPUs (AMD EPYC).", "RPBE relaxation of a clean slab, 2 runs (64 atoms): 20 to 102 s each on 16 vCPUs (AMD EPYC, Intel Xeon).", "RPBE single point of a clean slab, with the search for lower states, in the DFT code (64 atoms): 134 s on 16 vCPUs (Intel Xeon).", "RPBE states of a free atom in the DFT code (1 atoms): 27 s on 8 vCPUs (AMD EPYC).", "RPBE points that settle a minimum, and its search for lower states, in the DFT code (65 atoms): 41 s on one H100.", "RPBE points that settle a saddle, and its search for lower states, in the DFT code (65 atoms): 50 s on one H100."]}